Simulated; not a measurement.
{"formula": "C4H12CuN2O6", "space_group": "C2/c", "property": "relaxed structure and formation energy", "method": {"name": "r²SCAN+rVV10", "program": "dft", "known_error": "On molecular and organic crystals with hydrogen in our tests, none with a Hubbard U, it put 14 formation energies 0.1 eV per atom below their measured enthalpies, and made volumes 5% too small, on average. Its competing phases and elements may have used any of our builds. Put on one zero, their energies agreed within 0.13 meV per atom in nine of ten, but about one magnetic run in fifty ended in another state."}, "notes": ["The hull is built from a list of measured and predicted phases of these elements, in the same method. Most of those were relaxed by a learned potential and then loosely by DFT, which in a few left the potential's cell as it was.", "In our tests the cohesive energies of 22 transition metals missed by 0.4 eV per atom on average, and a compound carries its elements' errors in proportion.", "The formation energy leaves out zero-point energy, which matters with so much hydrogen, and in our tests those of compounds rich in N–H bonds lay 0.06 to 0.19 eV per atom below their measured enthalpies.", "The cohesive energy is relative to free atoms, and not to free molecules.", "An organic compound can lie far above the hull and still keep, since its bonds change only over high barriers.", "The groups are judged by their atoms' distances, and leave out bonds to metals.", "A label such as H1 counts that element's sites, in the structure's order.", "The formation energy is relative to N₂ molecules, H₂ molecules, fcc Cu, graphite and O₂ molecules.", "Our list of phases has no other structure of this formula, so none was compared.", "r²SCAN binds monovalent Cu in oxides too weakly against divalent Cu and the metal, by about 0.1 eV for each Cu atom in our test against measurement. So it makes Cu₂O unstable against CuO and Cu, though the real one is stable.", "Its gap is called direct or indirect in the zone of the magnetic cell, which is twice as large as the crystal's primitive cell and folds its bands.", "Without a U, the gap in r²SCAN+rVV10 of a compound with moments on an open d shell can be several times too narrow.", "r²SCAN+rVV10 can choose the wrong magnetic order, or give one to a crystal that really has none."], "values": {"formation_energy_eV_per_atom": -0.681, "energy_above_hull_meV_per_atom": 125, "cohesive_energy_eV_per_atom": 4.27, "band_gap_eV": 1.88, "gap_is_direct": false, "least_direct_gap_eV": 1.9, "density_g_per_cm3": 2.08, "volume_Å3_per_atom": 7.89, "magnetic_order": "antiferromagnetic", "kind_of_order_is_decided_in_this_method": true, "net_moment_μB_per_formula_unit": 0.0, "covalent_groups_of_non_metals_per_formula_unit": {"NH3": 2, "C2H3O3": 2}, "dimensions_of_bonding": 0, "is_polar": false, "nearest_neighbours_Å": {"H–O": 0.99, "N–H": 1.02, "H–C": 1.09, "C–O": 1.26, "N–Cu": 1.97}, "neighbours": {"N": "3 H at 1.02 Å and 1 Cu at 1.97 Å", "H1 and H6": "1 C at 1.09 to 1.10 Å", "H2": "1 N at 1.02 Å, facing 1 O at 1.95 Å (N–H···O 173°)", "H3 and H5": "1 N at 1.02 Å, facing 1 O at 2.12 to 2.16 Å (N–H···O 161 to 169°)", "H4": "1 O at 0.99 Å, facing 1 O at 1.65 Å (O–H···O 170°)", "Cu": "2 N at 1.97 Å and 4 O (2 at 2.04 and 2 at 2.39 Å) [CuN₂O₄ octahedron, uneven bonds, angles 76 to 104°]", "C1": "2 H at 1.09 and 1.10 Å (108° apart), 1 O at 1.41 Å and 1 C at 1.52 Å (O–C–C 113°)", "C2": "2 O at 1.26 Å (123° apart) and 1 C at 1.52 Å", "O1": "1 C at 1.26 Å", "O2": "1 C at 1.26 Å and 1 Cu at 2.04 Å (C–O–Cu 122°)", "O3": "1 H at 0.99 Å, 1 C at 1.41 Å and 1 Cu at 2.39 Å (C–O–Cu 108°)"}, "lowest_mixture_of_other_formulas": [{"formula": "(NH4)4(CO3)(HCO3)2·H2O", "space_group": "Fmm2", "share_of_atoms": 0.74, "formation_energy_eV_per_atom": -0.915, "structure_is_from": "the Materials Project"}, {"formula": "H2O", "space_group": "R-3", "share_of_atoms": 0.12, "formation_energy_eV_per_atom": -1.067, "structure_is_from": "the Materials Project"}, {"formula": "C", "share_of_atoms": 0.1}, {"formula": "Cu", "share_of_atoms": 0.04}], "energy_above_that_mixture_meV_per_atom": 125}, "measured": ["Measured at an unlisted temperature: a = 13.858 Å, b = 5.499 Å, c = 11.775 Å and β = 108.47° (Prout et al., Acta Crystallographica B, 1993; COD 2100882). The relaxed volume is 7.3% smaller. In the measured cell, the relaxed fractional coordinates put every atom but H within 0.15 Å of its measured place, and every H within 0.28 Å. A measured place of H is often rough, above all where it was found with X-rays, which hardly see H and put it too near the atom that it is bonded to.", "Measured: volume 8.51 Å³/atom (diffraction)."], "structure": {"cell": {"a": 13.846, "b": 5.43, "c": 11.295, "beta": 111.67}, "sites": [["N", "8f", 0.1243, 0.0823, 0.8854], ["H", "8f", 0.0409, 0.2875, 0.1381], ["H", "8f", 0.0581, 0.1404, 0.8967], ["H", "8f", 0.1157, 0.114, 0.7931], ["H", "8f", 0.1503, 0.0152, 0.1363], ["H", "8f", 0.1335, 0.1018, 0.4044], ["H", "8f", 0.1409, 0.4249, 0.2688], ["Cu", "4c", 0.25, 0.25, 0], ["C", "8f", 0.1212, 0.3549, 0.1719], ["C", "8f", 0.1227, 0.4274, 0.5882], ["O", "8f", 0.0774, 0.2346, 0.6029], ["O", "8f", 0.1657, 0.4458, 0.5077], ["O", "8f", 0.191, 0.1663, 0.1702]], "relaxed_in": "r²SCAN+rVV10", "before_relaxation": {"source": "a measured one from the Crystallography Open Database", "space_group": "C2/c", "cell": {"a": 13.858, "b": 5.499, "c": 11.775, "beta": 108.47}, "sites": [["N", "8f", 0.1304, 0.0819, 0.8887], ["H", "8f", 0.048, 0.308, 0.15], ["H", "8f", 0.071, 0.148, 0.889], ["H", "8f", 0.128, 0.11, 0.814], ["H", "8f", 0.134, 0.038, 0.126], ["H", "8f", 0.136, 0.053, 0.409], ["H", "8f", 0.143, 0.412, 0.248], ["Cu", "4c", 0.25, 0.25, 0], ["C", "8f", 0.1184, 0.3543, 0.1674], ["C", "8f", 0.1199, 0.4336, 0.5857], ["O", "8f", 0.0749, 0.2447, 0.6015], ["O", "8f", 0.1641, 0.4544, 0.5076], ["O", "8f", 0.183, 0.161, 0.1587]]}}, "notes_on_the_results": {"notes": ["DFT reaches this structure both by itself and after a learned potential has taken the relaxation's first steps. No distortion of lower symmetry was looked for, except any that an order of spins or orbitals brings, so the crystal may be unstable against one.", "Its volume ends 7% smaller than in the measured structure from which it began. The calculation leaves out thermal and zero-point expansion.", "The strongest bonds, judged by their lengths, form separate CuC₄O₆N₂H₁₂ groups, and the shortest contact between those is H–O at 1.65 Å. Between atoms other than H it is O–O at 2.63 Å.", "The relaxed crystal is itself among the listed phases, and the Materials Project or the COD lists a sample in its space group."]}, "run_times": {"relaxation_and_ground_state": ["The learned potential PET-MAD, first guess at the structure, which DFT may not use (50 atoms): 18 s on 4 vCPUs (AMD EPYC).", "r²SCAN+rVV10 single point, 14 runs: from 5 s (50 atoms, 25 k-points, spin-polarised, light settings) to 26 s (100 atoms, 12 k-points, spin-polarised, light settings) on 16 vCPUs (AMD EPYC), summing to 2.7 min.", "r²SCAN+rVV10 relaxation, 6 runs (spin-polarised): from 7 s (50 atoms, 25 k-points, 2 steps) to 43 s (50 atoms, 24 k-points, 13 steps) on 16 vCPUs, summing to 2.9 min.", "r²SCAN+rVV10 single point with band energies, 2 runs (100 atoms, 60 k-points, spin-polarised): 47 s (bands at 28 k-points) and 70 s (bands at 62 k-points) on 16 vCPUs (AMD EPYC).", "Together these used 2.0 vCPU-hours."]}}